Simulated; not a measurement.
{"formula": "Ti6Co7Al16", "space_group": "Fm-3m", "property": "orbital make-up of the electronic states", "method": {"name": "r²SCAN, with Löwdin's projections of the states", "program": "our DFT code", "known_error": "In our tests on 61 crystals, our DFT code and VASP agreed within 0.05 eV on a centre and 1 point on a share nine times in ten, but another choice of orbitals often changes a share by 10 to 60% of itself, and typically moves a centre by 0.1 eV, or by 0.3 for an early metal's d and 0.7 for a metal's p."}, "notes": ["Our DFT code projects the states on free atoms' orbitals, made orthogonal by Löwdin's method, and our own script averages over energy, so counts and shares are approximate.", "A shell's centre is the mean energy of the middle 80% of its filled states, over all its element's atoms, and its marks are the means around their 10% and 90% points. Its count includes its share of the bonds, so a formally empty shell has one too.", "Energies are from the Fermi level, and states are counted down to −12 eV, or −17 for Ti 3d and Al 3p. A shell may have gaps between its marks, so its centre is a mean and needn't be a level. Weight in a distant band can pull a mark far out, and the centre too.", "Densities of states are of both spins, and are converged to about 5%, except beside narrow peaks and in dips. Those at the Fermi level are averaged over about 0.1 eV, so beside a steep edge they take in its tail.", "The rest of the states lies in shells that aren't named, such as most elements' outer s, or in no orbital, as between the atoms. Most metals' empty p shells aren't projected on, so their neighbours' counts and shares take in part of that weight.", "The remaining notes are on the crystal's structure and ground state.", "r²SCAN puts the magnetic metals Cr, Fe and Co too low in energy beside many of their compounds, so one that has been made can seem unstable, most of all where that element is among its competing phases."], "caution": "The crystal's structure or ground state is in some doubt; see the notes after the results.", "structure": {"cell": {"a": 11.686}, "sites": [["Ti", "24e", 0.3094, 0, 0], ["Co", "4a", 0, 0, 0], ["Co", "24d", 0, 0.25, 0.25], ["Al", "32f", 0.1186, 0.1186, 0.1186], ["Al", "32f", 0.338, 0.338, 0.338]], "relaxed_in": "r²SCAN", "starting_structure": "a calculated one from the Materials Project"}, "values": {"filled_shells": {"Ti 3d": {"electrons_per_atom": 2.9, "centre_eV": -1.49, "lower_mark_eV": -4.1, "upper_mark_eV": -0.3}, "Co 3d": {"electrons_per_atom": 8.1, "centre_eV": -1.78, "lower_mark_eV": -3.4, "upper_mark_eV": -0.7}, "Al 3p": {"electrons_per_atom": 2.3, "centre_eV": -3.74, "lower_mark_eV": -7.8, "upper_mark_eV": -0.9}}, "states_at_the_fermi_level_per_eV_per_atom": 0.62, "mean_states_per_eV_per_atom_in_ranges_from_the_fermi_level": {"−1.5 to 0 eV": 0.96, "−0.3 to 0 eV": 0.52, "0 to 0.3 eV": 0.61, "0 to 1.5 eV": 0.59}, "shares_at_the_fermi_level_percent": {"Ti 3d": 42, "Co 3d": 34, "Al 3p": 18, "the rest": 6}, "states_at_the_fermi_level_per_eV_per_atom_of_its_element": {"Ti 3d": 1.25, "Co 3d": 0.86, "Al 3p": 0.2}}, "ground_state": {"method": "r²SCAN", "program": "our DFT code", "energy_above_hull_meV_per_atom": 23, "magnetic_order": "ferrimagnetic"}, "notes_on_the_results": {"notes": ["Within 1.5 eV of the Fermi level the density of states, per eV and atom and averaged over about 0.1 eV, is highest (1.79) at −1.40 eV. It stays above half of that from −2.43 to −0.98 eV, which reaches beyond those 1.5 eV. Within 1.5 eV of the Fermi level it is lowest (0.27) at +0.65 eV.", "The remaining notes are on the crystal's structure and ground state.", "DFT often gives a metal weak moments that the real one lacks, so this one's may not be real."]}, "run_times": {"this_property": ["Our DFT code, r²SCAN single point with density of states (29 atoms, 6×6×6 k-mesh, 10×10×10 k-mesh for the density of states, spin-polarised): 77 s on 16 vCPUs (AMD EPYC)."]}}